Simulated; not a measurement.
{"formula": "Rb2Cu3PdF12", "space_group": "R-3m", "property": "altermagnetism and spin splitting", "method": {"name": "r²SCAN+U (U = 3 eV on Cu)", "program": "dft", "known_error": "Its classing of a given order agreed with a second analysis for all 137 antiferromagnets in our tests, so it is as sure as the calculated order and structure."}, "notes": ["These values belong to the calculated collinear order, which may well not be the real one, and another order would have others.", "The remaining notes are on the crystal's structure and ground state.", "In our tests on five chlorides and bromides, the gap in r²SCAN with a U was up to 1.5 eV too narrow. We have tested no fluoride, whose gap may be several eV too narrow.", "r²SCAN+U can choose the wrong magnetic order, or give one to a crystal that really has none.", "Where Cu is beyond divalent, the gap and the moments can be false: r²SCAN with a U gave both to LaCuO₃, whose films are paramagnetic metals (Wang et al., arXiv:2504.07369, 2025)."], "caution": "The crystal's structure or ground state is in some doubt; see the notes after the results.", "values": {"is_altermagnet": false, "largest_spin_moment_within_a_sphere_μB": 0.8}, "structure": {"cell": {"a": 6.995, "c": 19.756}, "sites": [["Rb", "6c", 0, 0, 0.3926], ["Cu", "9d", 0.5, 0, 0.5], ["Pd", "3a", 0, 0, 0], ["F", "18h", 0.1325, 0.8675, 0.1891], ["F", "18h", 0.1321, 0.8679, 0.9463]], "relaxed_in": "r²SCAN+U (U = 3 eV on Cu)", "starting_structure": "a calculated one from the Alexandria database"}, "ground_state": {"method": "r²SCAN+U", "program": "dft", "energy_above_hull_meV_per_atom": 17, "magnetic_order": "antiferromagnetic"}, "notes_on_the_results": {"notes": ["In the calculated order, spins are opposed in 2/3 of the Cu–Cu pairs at 3.50 Å. The real crystal's pattern can be another.", "It isn't an altermagnet, since a translation takes one spin's atoms to the other's, which makes the two spins' bands the same at every k-point. None of the orders that were searched is one.", "The remaining notes are on the crystal's structure and ground state.", "In its magnetic order, a distortion shifts atoms by up to 0.03 Å, which is averaged out in the structure that is given."]}}